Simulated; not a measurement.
{"formula": "Mg2Zr3PdPt2Al", "space_group": "Amm2", "property": "orbital make-up of the electronic states", "method": {"name": "r²SCAN, with Löwdin's projections of the states", "program": "our DFT code", "known_error": "In our tests on 61 crystals, our DFT code and VASP agreed within 0.05 eV on a centre and 1 point on a share nine times in ten, but another choice of orbitals often changes a share by 10 to 60% of itself, and typically moves a centre by 0.1 eV, or by 0.3 for an early metal's d and 0.7 for a metal's p."}, "notes": ["Our DFT code projects the states on free atoms' orbitals, made orthogonal by Löwdin's method, and our own script averages over energy, so counts and shares are approximate.", "A shell's centre is the mean energy of the middle 80% of its filled states, over all its element's atoms, and its marks are the means around their 10% and 90% points. Its count includes its share of the bonds, so a formally empty shell has one too.", "Energies are from the Fermi level, and states are counted down to −12 eV, or −17 for Zr 4d and Al 3p. A shell may have gaps between its marks, so its centre is a mean and needn't be a level. Weight in a distant band can pull a mark far out, and the centre too.", "Densities of states are of both spins, and are converged to about 5%, except beside narrow peaks and in dips. Those at the Fermi level are averaged over about 0.1 eV, so beside a steep edge they take in its tail.", "The rest of the states lies in shells that aren't named, such as most elements' outer s, or in no orbital, as between the atoms. Most metals' empty p shells aren't projected on, so their neighbours' counts and shares take in part of that weight.", "These states are calculated without spin–orbit coupling, which would split Pt 5d."], "structure": {"cell": {"a": 3.624, "b": 12.619, "c": 7.294}, "sites": [["Mg", "4d", 0, 0.1246, 0], ["Zr", "2b", 0.5, 0, 0.2949], ["Zr", "4e", 0.5, 0.2047, 0.6665], ["Pd", "2b", 0.5, 0, 0.8519], ["Pt", "4d", 0, 0.1649, 0.3764], ["Al", "2a", 0, 0, 0.6161]], "relaxed_in": "r²SCAN", "starting_structure": "a calculated one from the Open Quantum Materials Database"}, "values": {"filled_shells": {"Zr 4d": {"electrons_per_atom": 3.1, "centre_eV": -2.35, "lower_mark_eV": -5.0, "upper_mark_eV": -0.3}, "Pd 4d": {"electrons_per_atom": 9.4, "centre_eV": -3.89, "lower_mark_eV": -4.8, "upper_mark_eV": -2.8}, "Pt 5d": {"electrons_per_atom": 8.9, "centre_eV": -4.1, "lower_mark_eV": -5.0, "upper_mark_eV": -2.9}, "Al 3p": {"electrons_per_atom": 2.5, "centre_eV": -3.03, "lower_mark_eV": -5.8, "upper_mark_eV": -0.4}}, "states_at_the_fermi_level_per_eV_per_atom": 0.55, "mean_states_per_eV_per_atom_in_ranges_from_the_fermi_level": {"−1.5 to 0 eV": 0.6, "−0.3 to 0 eV": 0.64, "0 to 0.3 eV": 0.6, "0 to 1.5 eV": 0.7}, "shares_at_the_fermi_level_percent": {"Zr 4d": 54, "Al 3p": 10, "Pt 5d": 7, "Pd 4d": 3, "the rest": 26}, "states_at_the_fermi_level_per_eV_per_atom_of_its_element": {"Zr 4d": 0.9, "Pd 4d": 0.15, "Pt 5d": 0.17, "Al 3p": 0.48}}, "ground_state": {"method": "r²SCAN", "program": "our DFT code", "energy_above_hull_meV_per_atom": 19, "magnetic_order": "none"}, "notes_on_the_results": {"notes": ["Within 1.5 eV of the Fermi level the density of states, per eV and atom and averaged over about 0.1 eV, is highest (1.14) at +1.10 eV. Within 1.5 eV of the Fermi level it is lowest (0.33) at the lower end of that range."]}, "run_times": {"this_property": ["Our DFT code, r²SCAN single point with density of states (9 atoms, 360 k-points, 2,178-point k-mesh for the density of states): 41 s on 16 vCPUs (AMD EPYC)."]}}